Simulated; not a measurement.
{"formula": "Cs2Sr2(CO3)3", "space_group": "I2_13", "property": "relaxed structure and formation energy", "method": {"name": "r²SCAN", "program": "dft", "known_error": "On oxides and halides in our tests, it missed measured formation enthalpies by 0.07 eV per atom and volumes by 1% on average. Its competing phases and elements may have used any of our builds. Put on one zero, their energies agreed within 0.13 meV per atom in nine of ten, but about one magnetic run in fifty ended in another state."}, "notes": ["The hull is built from a list of measured and predicted phases of these elements, in the same method. Most of those were relaxed by a learned potential and then loosely by DFT, which in a few left the potential's cell as it was.", "A label such as O1 counts that element's sites, in the structure's order.", "Our list of phases has no other structure of this formula, so none was compared.", "The gap in r²SCAN is typically 20 to 30% too narrow, by our tests."], "structure": {"cell": {"a": 10.058}, "sites": [["Cs", "8a", 0.305, 0.305, 0.305], ["Sr", "8a", 0.0468, 0.0468, 0.0468], ["C", "12b", 0.3448, 0, 0.25], ["O", "12b", 0.4732, 0, 0.25], ["O", "24c", -0.0037, 0.3612, 0.2818]], "relaxed_in": "r²SCAN", "before_relaxation": {"source": "a calculated one from the Materials Project", "space_group": "I2_13", "cell": {"a": 10.174}, "sites": [["Cs", "8a", 0.3082, 0.3082, 0.3082], ["Sr", "8a", 0.0468, 0.0468, 0.0468], ["C", "12b", 0.34, 0, 0.25], ["O", "12b", 0.4683, 0, 0.25], ["O", "24c", 0.0057, 0.3612, 0.2771]]}}, "values": {"formation_energy_eV_per_atom": -2.244, "energy_above_hull_meV_per_atom": 2, "cohesive_energy_eV_per_atom": 5.58, "band_gap_eV": 5.27, "gap_is_direct": true, "least_direct_gap_eV": 5.27, "density_g_per_cm3": 4.05, "volume_Å3_per_atom": 15.9, "magnetic_order": "none", "dimensions_of_bonding": 3, "is_polar": false, "nearest_neighbours_Å": {"C–O": 1.29, "Sr–O": 2.57, "Cs–O": 3.02}, "neighbours": {"Cs": "12 O at 3.02 to 3.55 Å and 3 C at 3.14 Å [3 more C at 4.07 Å]", "Sr": "9 O (3 at 2.57, 3 at 2.58 and 3 at 3.03 Å)", "C": "3 O at 1.29 Å and 2 Cs at 3.14 Å", "O1": "1 C at 1.29 Å, 4 Cs (2 at 3.02 and 2 at 3.55 Å) and 2 Sr at 3.03 Å", "O2": "1 C at 1.29 Å, 2 Sr at 2.57 and 2.58 Å and 2 Cs at 3.16 and 3.47 Å"}, "shortest_distances_of_other_pairs_Å": {"Sr–C": 3.21}, "lowest_mixture_of_other_formulas": [{"formula": "SrCO3", "space_group": "Pnma", "share_of_atoms": 0.625, "formation_energy_eV_per_atom": -2.464, "structure_is_from": "the Materials Project"}, {"formula": "Cs2CO3", "space_group": "P2_1/c", "share_of_atoms": 0.375, "formation_energy_eV_per_atom": -1.882, "structure_is_from": "the Materials Project"}], "energy_above_that_mixture_meV_per_atom": 2}, "notes_on_the_results": {"notes": ["DFT reaches this structure both by itself and after a learned potential has taken the relaxation's first steps. No distortion of lower symmetry was looked for, except any that an order of spins or orbitals brings, so the crystal may be unstable against one.", "Through its 9 O, Sr shares edges with 3 Sr and 3 C, and corners with 3 Sr and 3 C. Through its 3 O, C shares edges with 2 Sr, and corners with 2 Sr. That count leaves out Cs.", "The formation energy is relative to bcc Cs, fcc Sr (ferromagnetic in r²SCAN, unlike the real metal; the moments lower that metal by about 8 meV per Sr atom), graphite and O₂ molecules.", "The relaxed crystal is itself among the listed phases, one from the Materials Project, and the Materials Project or the COD lists a sample in its space group.", "No moments survive from a start with parallel spins.", "The band gap is direct, at a point near k = (0.94, 0.03, 0.01). Here k is in the reciprocal axes of the conventional cell."]}, "run_times": {"relaxation_and_ground_state": ["The learned potential PET-MAD, first guess at the structure, which DFT may not use (32 atoms): 16 s on 4 vCPUs (AMD EPYC).", "r²SCAN single point, 2 runs (32 atoms, 3×3×3 k-mesh, spin-polarised): 28 s each on 4 vCPUs (AMD EPYC).", "r²SCAN single point (32 atoms, 5×5×5 k-mesh): 11 s on 16 vCPUs (AMD EPYC).", "r²SCAN relaxation, 2 runs (32 atoms, 3×3×3 k-mesh): 10 s (5 steps) and 16 s (6 steps) on 16 vCPUs (AMD EPYC).", "r²SCAN single point with band energies, 3 runs (32 atoms, 3×3×3 k-mesh): from 13 s (bands at 14 k-points) to 22 s (bands at 38 k-points) on 16 vCPUs (AMD EPYC), summing to 53 s.", "Together these used 29 vCPU-minutes."]}}